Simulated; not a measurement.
{"formula": "Rb3NaAg2Sb2", "space_group": "Pm", "property": "spin–orbit splittings at the band edges", "method": {"name": "r²SCAN with spin–orbit coupling", "program": "dft", "known_error": "In our tests on 11 semiconductors with no atom heavier than tellurium, r²SCAN's split-off energies were typically 5% under the measured ones (in Carrier and Wei, arXiv:cond-mat/0403409), while its gaps are usually too narrow, and its spin splittings have had only one test against measurement (Sakano et al., arXiv:1205.3005)."}, "notes": ["The bands, and so the gap, were made self-consistent with spin–orbit coupling, with no atom moved.", "Coordinates of k are in the reciprocal axes of the conventional cell.", "The remaining notes are on the crystal's structure and ground state.", "The gap in r²SCAN+rVV10 is typically 20 to 30% too narrow, by our tests."], "structure": {"cell": {"a": 6.447, "b": 6.161, "c": 7.113, "beta": 103.3}, "sites": [["Rb", "1a", 0, 0, 0], ["Rb", "1a", 0.3707, 0, 0.6761], ["Rb", "1b", 0.1056, 0.5, 0.3576], ["Na", "1b", 0.7384, 0.5, 0.6705], ["Ag", "2c", 0.5543, 0.2447, 0.1935], ["Sb", "1a", 0.8134, 0, 0.4631], ["Sb", "1b", 0.3323, 0.5, 0.9114]], "relaxed_in": "r²SCAN+rVV10", "starting_structure": "a calculated one from the Open Quantum Materials Database"}, "values": {"r²SCAN_gap_without_the_coupling_eV": 1.28, "r²SCAN_gap_with_the_coupling_eV": 1.25, "valence_top_at": "near k = (0.5, 0.04, −0.5)", "conduction_bottom_at": "Γ", "valence_spin_splitting_meV": 14, "valence_spin_splitting_coefficient_α_eV_Å": 0.18, "conduction_spin_splitting_meV": 0, "conduction_spin_splitting_coefficient_α_eV_Å": 0.25}, "ground_state": {"method": "r²SCAN+rVV10", "program": "dft", "energy_above_hull_meV_per_atom": 29, "magnetic_order": "none"}, "notes_on_the_results": {"notes": ["Without the coupling, neither edge is a threefold level that lies clear of the other bands, so no split-off energy is given.", "Spins at the valence edge: the band's two branches lie 14 meV apart. The edge lies 0.043 Å⁻¹ from the zone-boundary point k = (0.5, 0, −0.5), where time reversal makes them meet, and 4.8 meV higher than the band there. Near that point they part by 2αk, with a linear coefficient α of 0.18 eV Å along [0 1 0] and next to nothing across it. The spins keep mostly to one axis, roughly along [1 0 2]. Their component along it makes up 99% of their squared length, with each direction of k weighted by its splitting squared. Rashba's pattern makes up 55% of the spins' squared length, with the same weights.", "Spins at the conduction edge: the band's two branches lie within 1 meV of each other. Near Γ they part by 2αk, with a linear coefficient α of 0.25 eV Å along [0 1 0], 0.11 roughly along [2 0 1], and next to nothing at right angles to both. The spins circle round the point at right angles to k, in Rashba's pattern. Their component along any one axis makes up at most 84% of their squared length, with each direction of k weighted by its splitting squared. Rashba's pattern makes up 87% of the spins' squared length, with the same weights."]}, "run_times": {"this_property": ["r²SCAN single point, 2 runs (8 atoms): 16 s (36 k-points) and 34 s (150 k-points) on 4 vCPUs (Intel Xeon).", "r²SCAN single point with band energies (8 atoms, 36 k-points, bands at 100 k-points): 18 s on 16 vCPUs (Intel Xeon).", "r²SCAN single point with band energies (8 atoms, 36 k-points, bands at 10 k-points): 18 s on 4 vCPUs (Intel Xeon).", "r²SCAN+SOC single point with band energies (8 atoms, 36 k-points, with a search for the band edges over many further k-points): 75 s on 16 vCPUs (Intel Xeon).", "Together these used 29 vCPU-minutes."]}}